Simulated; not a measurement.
{"subject": "A step of wet etching: the In–N bond of InCl₂(H₂O)–NH₂, attacked in water by water, with 3 further water molecules", "context": "The cluster is a free molecule that stands for one site of InN, with no lattice to hold it. A metal starts with at most four neighbours here, fewer than it has in many solids, and so may react far more easily than its film. Its levels include its uptake of water, which is taken to be fast, so they aren't like for like with a nonmetal's. It can take up only the case's own few waters, which it shares with any second metal, so it may still have too few. The etchant is met in rinses and every aqueous bath. Clusters and etchants are crossed systematically, so this needn't be a workable etch, and one step's rate isn't a film's etch rate.", "cluster_smiles": "[OH2]->[In:1]([Cl])([Cl])[NH2:2]", "etchant_smiles": "[OH2:3]", "numbered_atoms": "1 is the centre, 2 leaves it, and 3 or an atom like it attacks. Protons on N, O, S and halogens are free to move, so the names are of the starting forms.", "total_charge": 0, "method": {"search": "A learned potential (OrbMol-v2), with a correction for the solvent that we fitted to DFT, searched at random for the complexes, intermediates and saddles, with protons passing directly or by way of the other molecules. It kept only paths on which the named etchant breaks the named bond, though a water may bind the centre too, and which leave the cluster's other bonds whole. So an attack by another of the molecules, on another bond or on a capping group may be faster. Most of that search ran on a quicker network that we taught to copy the potential, which then refined the lowest. A second search tried more of the waters on each metal, and other ways of sharing them and their protons, at the minima and saddles of the likelier paths, and a third did so again at those that then seemed to decide the barrier. DFT converged those that seemed clearly lower, and ωB97M-V chose among them. B3LYP-D4 binds each of a metal's ligands about 10 kJ/mol more weakly than ωB97M-V. That, and its liking for H₃O⁺, were then allowed for in choosing those forms, the paths and the side wells. All structures are closed shells, so no path by way of radicals, or of the solid's own electrons and holes, was searched.", "structures_and_vibrations": "B3LYP-D4 in PySCF, in a C-PCM continuum of water with SMD's radii (but at least 2 Å for metals), then converged the lowest candidates, followed each saddle downhill to both its ends by relaxations in short steps, and gave the vibrations, by differences of its forces. Its basis is def2-SVP on H to F, and def2-TZVP on heavier atoms without the main groups' f functions, with diffuse functions on N, chalcogens and halogens. Every structure, vibration and energy here is from DFT or beyond. ", "energies": "Final energies are single points by PySCF, in the def2-TZVPD basis with density fitting, in SMD's continuum of water at 25 °C, with SMD18's radii for Br and I and at least 2 Å for each metal. Elements past Kr have def2's scalar-relativistic core potentials, and there is no other relativity, no spin–orbit coupling and no counterpoise correction. The second continuum is C-PCM, with 1.2 times the van der Waals radii (1.32 Å for H, and at least 2.4 Å for metals) and no surface tensions. The values in a vacuum are on the same structures. There most ions with two or more negative charges don't bind their last electrons, which only the basis holds in. CCSD(T) is a composite estimate of its basis limit in a vacuum, with ωB97M-V's solvation energy added: Hartree–Fock in quadruple zeta, MP2's correlation extrapolated from triple and quadruple zeta (both by PySCF), and Psi4's DLPNO-CCSD(T) less its local MP2 in triple zeta, with its normal cut-offs, but for a tight one on pairs and looser ones on triples. The bases are jun-cc-pV(n+d)Z for H, B to F and Al to Cl, cc-pwCVnZ for the d block, and aug-cc-pwCVnZ less its highest diffuse shell for the heavier p block, with core potentials from Cu on. The d block's outer cores and the heavier p block's d shells are correlated, and other cores are frozen. On 14 small reactions of ours, the local approximation was 0.014 eV (0.6% of their mean size) from canonical CCSD(T) on average, and at most 0.04 eV (3%), and bound every complex a little too weakly.", "charges_and_bond_orders": "Charges, Wiberg's bond orders (both in intrinsic atomic orbitals) and frontier levels are ωB97M-V's in SMD. Atoms are numbered by their lines in that point's own structure, and angles are in degrees.", "free_energies": "A free energy adds to each method's energy the zero-point and thermal terms of a rigid rotor and harmonic oscillator, with Grimme's free-rotor entropy for soft modes, at 1 mol/L. Each state is the lowest arrangement that was found for it, with no symmetry number or entropy of conformers, so values are for one bond. Changes of conformer and of hydrogen bonds, the moves of protons away from an intermediate's centre or within the reactants' and products' complexes, and a metal's uptake of water are all taken to be fast.", "barriers_and_rates": "The barrier is the largest rise in free energy along the path, from the separate reactants, their complex, or any intermediate that is reached before that rise's top. B3LYP-D4, with estimated thermal terms, judges which minima off the path are so reached. But where such a minimum seemed deep enough to raise the barrier, and its way in lay within about 30 kJ/mol of that top, ωB97M-V at 25 °C settles it for all methods. Every method's barrier is along the path that is lowest by ωB97M-V, which needn't be its own lowest. Rates are Eyring's, with no tunnelling or recrossing. The continuum is that of pure water at 25 °C at every temperature, which is a rough stand-in for a hot or concentrated bath, and its own entropy is counted in the energy. Bringing molecules together costs a gas's entropy here, so a barrier from the separate reactants probably grows too fast with temperature, by roughly 15 kJ/mol in 100 K, and these rates give no reliable activation energy."}, "known_errors": "These calculations missed their check against measurements, in every method. On 31 measured rates of molecules in water, ωB97M-V's barriers are 13 kJ/mol (17%) off on average, which is over a hundredfold in rate. It orders 49 of 53 clearly different pairs of molecules' rates rightly, but its differences are about as far off as the measured ones are large. Against 19 etch rates of Si, Ge and their compounds, each taken as one site's barrier, it's 27 kJ/mol (30%) off, and orders only 16 of 21 clear pairs rightly, so it doesn't predict selectivities. Its 22 activation energies are 30 kJ/mol (51%) too low on average. No molecule tested an oxidation, fluoride's attack on Si, or any bond of Si or Ge but Si–O, and nothing tested HfO₂, ZrO₂, a low-k film or any III–V compound but AlN. For metals, ωB97M-V's barriers are 15 kJ/mol (29%) too low on average for eight exchanges on dissolved Al and Ga. Against nine etch rates of metals' oxides they are 44 (54%) too low, and order only 8 of 14 clear pairs rightly. In our own tests, three new searches in place of the one, with an earlier and less thorough way of following them up, moved 102 barriers by 4 kJ/mol (6%) on average, 13 of them by over 10, and by at most 26. Converging and vibrating the structures again in a triple-zeta basis on every atom moved 21 smaller cases' barriers by 1.2 kJ/mol (1.4%) on average, and by at most 4. The forces leave out the grid's response. Adding it, on a finer grid, moved 34 structures' free energies by 0.3 kJ/mol on average (0.4% of a typical barrier), and by at most 3.", "separate_reactants": {"about": "The zero of every level is the cluster alone at 1 mol/L, and the etchant together with its waters at 13.8 mol/L, which is pure water's 55.3 shared among such clusters, each in the continuum. The cluster's form has NH₃(In) and OH(In) in place of the named form's NH₂(In) and OH₂(In), since none was found that is clearly lower by ωB97M-V. Its metal has taken up no more water there, so the other levels include any that it then binds.", "cluster": {"centre": "In2", "centre's_charge": 1.39, "centre's_neighbours": [{"atoms": "In2–N1", "group": "NH₃, which leaves", "length_ang": 2.212, "bond_order": 0.4, "charge": -0.82, "hydrogen_bonds_accepted": 0}, {"atoms": "In2–O3", "group": "OH", "length_ang": 2.044, "bond_order": 0.6, "charge": -0.99, "hydrogen_bonds_accepted": 0, "angle_from_the_leaving_atom": 104}, {"atoms": "In2–Cl4", "group": "Cl", "length_ang": 2.409, "bond_order": 0.71, "charge": -0.52, "hydrogen_bonds_accepted": 0, "angle_from_the_leaving_atom": 106}, {"atoms": "In2–Cl5", "group": "Cl", "length_ang": 2.409, "bond_order": 0.71, "charge": -0.53, "hydrogen_bonds_accepted": 0, "angle_from_the_leaving_atom": 106}], "highest_filled_eV": -10.708, "lowest_empty_eV": 0.014}, "etchant_with_its_waters": {"molecules": "4 H₂O", "highest_filled_eV": -11.552}}, "mechanism": "hydrolysis, in which the metal's uptake of water isn't counted as a step of its own", "lowest_path_found": [{"point": "the reactants' complex", "molecules": "InH₈NO₃Cl₂ + 2 H₂O", "free_energy_at_25_C_kJ_per_mol": {"ωB97M-V": -11.1, "PBE0-D3(BJ)": -2.3, "r²SCAN-D4": -19.1, "LC-ωPBE-D3(BJ)": -4.4, "ωB97M-V in C-PCM": -25.4}, "energy_without_thermal_terms_by_ωB97M-V_kJ_per_mol": -71.1, "centre": "In2", "centre's_charge": 1.33, "centre's_neighbours": [{"atoms": "In2–N5", "group": "NH₃, which leaves", "length_ang": 2.266, "bond_order": 0.35, "charge": -0.8, "hydrogen_bonds_accepted": 0}, {"atoms": "In2–O1", "group": "OH₂", "length_ang": 2.335, "bond_order": 0.24, "charge": -0.75, "hydrogen_bonds_accepted": 0, "angle_from_the_leaving_atom": 83}, {"atoms": "In2–Cl3", "group": "Cl", "length_ang": 2.498, "bond_order": 0.61, "charge": -0.59, "hydrogen_bonds_accepted": 0, "angle_from_the_leaving_atom": 91}, {"atoms": "In2–Cl4", "group": "Cl", "length_ang": 2.499, "bond_order": 0.61, "charge": -0.59, "hydrogen_bonds_accepted": 0, "angle_from_the_leaving_atom": 92}, {"atoms": "In2–O7", "group": "OH₂", "length_ang": 2.327, "bond_order": 0.24, "charge": -0.75, "hydrogen_bonds_accepted": 0, "angle_from_the_leaving_atom": 83}, {"atoms": "In2–O8", "group": "OH", "length_ang": 2.133, "bond_order": 0.44, "charge": -0.89, "hydrogen_bonds_accepted": 2, "angle_from_the_leaving_atom": 166}]}, {"point": "saddle 1", "what": "Between the two ends of its descents, In2–N5 breaks.", "unstable_mode_per_cm": "151i", "that_mode_mostly_changes": ["In2–N5"], "free_energy_at_25_C_kJ_per_mol": {"ωB97M-V": 41.8, "PBE0-D3(BJ)": 49.1, "r²SCAN-D4": 35.2, "LC-ωPBE-D3(BJ)": 51.3, "ωB97M-V in C-PCM": 31.1}, "energy_without_thermal_terms_by_ωB97M-V_kJ_per_mol": -15.4, "centre": "In2", "centre's_charge": 1.33, "centre's_neighbours": [{"atoms": "In2–N5", "group": "NH₃, which leaves", "length_ang": 3.005, "bond_order": 0.1, "charge": -0.84, "hydrogen_bonds_accepted": 1}, {"atoms": "In2–O1", "group": "OH₂", "length_ang": 2.238, "bond_order": 0.29, "charge": -0.75, "hydrogen_bonds_accepted": 0, "angle_from_the_leaving_atom": 62}, {"atoms": "In2–Cl3", "group": "Cl", "length_ang": 2.468, "bond_order": 0.65, "charge": -0.56, "hydrogen_bonds_accepted": 0, "angle_from_the_leaving_atom": 87}, {"atoms": "In2–Cl4", "group": "Cl", "length_ang": 2.442, "bond_order": 0.68, "charge": -0.54, "hydrogen_bonds_accepted": 0, "angle_from_the_leaving_atom": 79}, {"atoms": "In2–O7", "group": "OH₂", "length_ang": 2.317, "bond_order": 0.25, "charge": -0.74, "hydrogen_bonds_accepted": 0, "angle_from_the_leaving_atom": 79}, {"atoms": "In2–O8", "group": "OH", "length_ang": 2.08, "bond_order": 0.52, "charge": -0.94, "hydrogen_bonds_accepted": 1, "angle_from_the_leaving_atom": 162}]}, {"point": "the products' complex", "molecules": "InH₄O₃Cl₂⁻ + NH₄⁺ + 2 H₂O", "free_energy_at_25_C_kJ_per_mol": {"ωB97M-V": 10.8, "PBE0-D3(BJ)": 12.5, "r²SCAN-D4": -1.1, "LC-ωPBE-D3(BJ)": 15.4, "ωB97M-V in C-PCM": -1.9}, "energy_without_thermal_terms_by_ωB97M-V_kJ_per_mol": -49.9, "centre": "In2", "centre's_charge": 1.33, "centre's_neighbours": [{"atoms": "In2–N5", "group": "NH₄, which leaves", "length_ang": 3.881, "bond_order": 0, "charge": -0.62, "hydrogen_bonds_accepted": 0}, {"atoms": "In2–O1", "group": "OH", "length_ang": 2.089, "bond_order": 0.51, "charge": -0.95, "hydrogen_bonds_accepted": 1}, {"atoms": "In2–Cl3", "group": "Cl", "length_ang": 2.436, "bond_order": 0.68, "charge": -0.55, "hydrogen_bonds_accepted": 0}, {"atoms": "In2–Cl4", "group": "Cl", "length_ang": 2.514, "bond_order": 0.6, "charge": -0.59, "hydrogen_bonds_accepted": 0}, {"atoms": "In2–O7", "group": "OH₂", "length_ang": 2.354, "bond_order": 0.24, "charge": -0.76, "hydrogen_bonds_accepted": 0}, {"atoms": "In2–O8", "group": "OH", "length_ang": 2.107, "bond_order": 0.46, "charge": -0.91, "hydrogen_bonds_accepted": 2}]}], "barrier": {"at_25_C_kJ_per_mol": {"ωB97M-V": 52.8, "PBE0-D3(BJ)": 51.5, "r²SCAN-D4": 54.3, "LC-ωPBE-D3(BJ)": 55.7, "ωB97M-V in C-PCM": 56.5}, "range_over_the_methods_kJ_per_mol": 5.0, "that_range_as_percent_of_ωB97M-V's_barrier": 9, "by_ωB97M-V_it_runs": "from the reactants' complex to saddle 1", "its_parts_by_ωB97M-V_kJ_per_mol": {"energy_in_a_vacuum": 41.8, "the_continuum": 13.9, "zero_point_energy": -3.5, "thermal_enthalpy": -0.6, "minus_T_times_entropy": 1.3}, "the_same_rise_by_the_structures'_B3LYP-D4_kJ_per_mol": 53.1}, "rates": [{"celsius": 25, "barrier_by_ωB97M-V_kJ_per_mol": 52.8, "log10_of_the_rate_per_second_in_pure_water": {"ωB97M-V": 3.5, "PBE0-D3(BJ)": 3.8, "r²SCAN-D4": 3.3, "LC-ωPBE-D3(BJ)": 3.0, "ωB97M-V in C-PCM": 2.9}}, {"celsius": 80, "barrier_by_ωB97M-V_kJ_per_mol": 53.2, "log10_of_the_rate_per_second_in_pure_water": {"ωB97M-V": 5.0, "PBE0-D3(BJ)": 4.2, "r²SCAN-D4": 4.8, "LC-ωPBE-D3(BJ)": 3.9, "ωB97M-V in C-PCM": 4.5}}, {"celsius": 160, "barrier_by_ωB97M-V_kJ_per_mol": 64.8, "log10_of_the_rate_per_second_in_pure_water": {"ωB97M-V": 5.1, "PBE0-D3(BJ)": 4.2, "r²SCAN-D4": 5.9, "LC-ωPBE-D3(BJ)": 4.0, "ωB97M-V in C-PCM": 6.0}}], "net_reaction": {"about": "That bond's reaction with the neutral reagent, between separate molecules in the continuum with no explicit water, each at 1 mol/L but for water, which is pure. The form of [NH2][In](<-[OH2])([Cl])[Cl] that is used has NH₃(In) and OH(In) in place of the named form's NH₂(In) and OH₂(In), since none was found that is clearly lower by ωB97M-V. Against eight measured equilibria, ωB97M-V's net reactions are 28 kJ/mol (109%) too favourable for the four in which HF replaces a borate's OH, and 6 (47%) off on average for the rest.", "smiles": "O + [NH2][In](<-[OH2])([Cl])[Cl] >> N + [OH][In](<-[OH2])([Cl])[Cl]", "free_energy_at_25_C_kJ_per_mol": {"ωB97M-V": 43.0, "PBE0-D3(BJ)": 46.8, "r²SCAN-D4": 43.5, "LC-ωPBE-D3(BJ)": 48.6, "CCSD(T)": 43.3, "ωB97M-V in C-PCM": 47.8}, "energy_without_thermal_terms_by_ωB97M-V_kJ_per_mol": 55.4}, "starts_in_the_search": 11547, "series": ["InCl₂(H₂O) bound to an element of group V, in which what changes is the group that leaves", "InCl₂(H₂O)–NH₂ with each etchant"], "structures_ang": {"the separate cluster": ["N 1.409 0.101 0.429", "In -0.734 -0.226 -0.012", "O -1.069 0.912 -1.676", "Cl -1.932 0.441 1.968", "Cl -0.976 -2.603 -0.320", "H 1.717 -0.446 1.240", "H 1.602 1.088 0.631", "H 1.998 -0.170 -0.366", "H -2.014 0.902 -1.893"], "the reactants' complex": ["O -0.001 -0.003 -1.838", "In 0.351 -0.945 0.270", "Cl 0.178 -1.916 2.565", "Cl 2.474 -1.994 -0.531", "N -0.897 -2.627 -0.596", "O -0.879 2.159 2.007", "O -1.727 0.060 0.567", "O 1.164 0.937 0.858", "O 1.125 2.374 -1.353", "H 0.418 0.903 -1.844", "H -1.875 -2.556 -0.301", "H -0.887 -2.629 -1.620", "H -0.551 -3.539 -0.286", "H -0.908 1.999 2.963", "H -0.005 1.778 1.697", "H -1.592 0.873 1.129", "H -2.088 0.383 -0.275", "H 1.267 1.931 -0.465", "H 1.998 0.817 1.336", "H 0.426 -0.498 -2.555", "H 2.010 2.494 -1.729"], "saddle 1": ["O -1.378 0.412 0.432", "In 0.263 -1.023 0.934", "Cl -1.328 -2.241 2.375", "Cl 2.229 -1.233 2.367", "N -0.124 1.340 2.750", "O -0.447 1.299 -1.927", "O 1.487 0.594 -0.185", "O 0.395 -2.204 -0.772", "O -0.609 -1.145 -2.983", "H -1.160 1.031 1.172", "H -0.170 0.748 3.583", "H -0.699 2.162 2.955", "H 0.840 1.674 2.679", "H -0.658 2.050 -2.501", "H -1.189 0.886 -0.422", "H 2.300 0.237 -0.579", "H 0.955 0.966 -0.934", "H 0.013 -1.339 -3.701", "H 0.043 -3.091 -0.602", "H -0.224 -1.591 -2.169", "H -0.539 0.467 -2.470"], "the products' complex": ["O -1.584 1.759 -0.934", "In 0.375 1.817 -0.212", "Cl 2.125 2.898 -1.517", "Cl -0.060 3.648 1.455", "N -0.779 -1.553 1.329", "O 2.469 -1.361 -0.149", "O 0.597 -0.033 -1.649", "O 1.071 0.445 1.227", "O -2.013 -0.820 -1.094", "H -2.145 2.342 -0.400", "H -0.053 -0.777 1.379", "H -1.380 -1.530 2.158", "H -0.312 -2.464 1.282", "H 3.378 -1.084 -0.339", "H -2.038 0.184 -1.039", "H 1.297 -0.621 -1.272", "H -0.243 -0.542 -1.606", "H -2.757 -1.097 -1.648", "H 1.289 0.887 2.061", "H -1.354 -1.409 0.471", "H 2.115 -0.690 0.495"]}, "run_times": ["search by a learned potential (OrbMol-v2) plus a model of solvation, 7 runs (9 to 21 atoms): 28 to 1,037 s each on 16 vCPUs (AMD EPYC, Intel Xeon).", "convergence of saddles, with the descents to their ends, by B3LYP-D4 in C-PCM water, in PySCF (21 atoms): 483 s on 8 vCPUs (AMD EPYC).", "relaxation of the lowest candidates by B3LYP-D4 in C-PCM water, in PySCF, 2 runs (21 atoms): 338 to 387 s each on 8 vCPUs (AMD EPYC, Intel Xeon).", "vibrations by B3LYP-D4 in C-PCM water, in PySCF, 3 runs (21 atoms): 578 to 690 s each on 16 vCPUs (AMD EPYC).", "def2-TZVPD single points in PySCF, in four functionals in SMD water, and in ωB97M-V also in C-PCM and a vacuum, 8 runs (3 to 21 atoms): 14 to 654 s each on 4 vCPUs (AMD EPYC, Intel Xeon).", "search by a learned potential (OrbMol-v2) plus a model of solvation, 4 runs (3 to 9 atoms): 10 to 190 s each on 4 vCPUs (AMD EPYC).", "relaxation of the lowest candidates by B3LYP-D4 in C-PCM water, in PySCF, 5 runs (3 to 12 atoms): 17 to 151 s each on 4 vCPUs (AMD EPYC, Intel Xeon).", "vibrations by B3LYP-D4 in C-PCM water, in PySCF, 5 runs (3 to 12 atoms): 7 to 235 s each on 4 vCPUs (AMD EPYC, Intel Xeon)."]}